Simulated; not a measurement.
{"formula": "MgCoBO4", "space_group": "Pnma", "property": "relaxed structure and formation energy", "method": {"name": "r²SCAN+U (U = 2.3 eV on Co)", "program": "dft", "known_error": "On oxides and halides with a U in our tests, it missed measured formation enthalpies by 0.03 eV per atom and volumes by 1% on average. Its competing phases and elements may have used any of our builds. Put on one zero, their energies agreed within 0.13 meV per atom in nine of ten, but about one magnetic run in fifty ended in another state."}, "notes": ["A learned potential took the relaxation's first steps, and DFT finished it. No distortion of lower symmetry was looked for, except any that an order of spins or orbitals brings, so the crystal may be unstable against one.", "The hull is built from a list of measured and predicted phases of these elements, in the same method. Most of those were relaxed by a learned potential and then loosely by DFT, which in a few left the potential's cell as it was.", "The energies of the metals with a U, and of O₂, F₂ and Cl₂, each have a shift that is fitted to measured formation enthalpies.", "A label such as O1 counts that element's sites, in the structure's order.", "The formation energy is relative to hcp Mg, Co's fitted energy, α-rhombohedral B and O₂'s fitted energy.", "Our list of phases has no other structure of this formula, so none was compared.", "In a compound of low-spin Fe, Co or Ni without moments, the gap in r²SCAN+U can be too wide as well as too narrow."], "values": {"formation_energy_eV_per_atom": -2.338, "energy_above_hull_meV_per_atom": 0, "band_gap_eV": 2.99, "gap_is_direct": false, "least_direct_gap_eV": 3.08, "density_g_per_cm3": 4.35, "volume_Å3_per_atom": 8.62, "magnetic_order": "none", "dimensions_of_bonding": 3, "is_polar": false, "nearest_neighbours_Å": {"B–O": 1.46, "Co–O": 1.88, "Mg–O": 2.02}, "neighbours": {"Mg": "6 O at 2.02 to 2.14 Å [MgO₆ octahedron, angles 69 to 109°]", "Co": "6 O (2 at 1.88, 2 at 1.92 and 2 at 1.95 Å) [CoO₆ octahedron, angles 76 to 104°]", "B": "4 O (1 at 1.46, 2 at 1.48 and 1 at 1.53 Å)", "O1": "1 B at 1.53 Å, 2 Co at 1.88 Å and 1 Mg at 2.02 Å", "O2": "1 B at 1.46 Å, 2 Co at 1.95 Å and 1 Mg at 2.14 Å", "O3": "1 B at 1.48 Å, 1 Co at 1.92 Å and 2 Mg at 2.03 and 2.11 Å"}, "shortest_distances_of_other_pairs_Å": {"Co–Co": 2.84, "Mg–Co": 3.04, "Mg–Mg": 3.6}, "lowest_mixture_of_other_formulas": [{"formula": "Mg2B2O5", "space_group": "P2_1/c", "share_of_atoms": 0.643, "formation_energy_eV_per_atom": -2.932, "structure_is_from": "the Materials Project"}, {"formula": "Co3O4", "space_group": "Fd-3m", "share_of_atoms": 0.333, "formation_energy_eV_per_atom": -1.309, "structure_is_from": "the Materials Project"}, {"formula": "O2", "share_of_atoms": 0.024}], "energy_above_that_mixture_meV_per_atom": -16}, "structure": {"cell": {"a": 9.839, "b": 5.68, "c": 4.321}, "sites": [["Mg", "4c", 0.2264, 0.25, 0.4896], ["Co", "4a", 0, 0, 0], ["B", "4c", 0.4141, 0.25, 0.9152], ["O", "4c", 0.0535, 0.25, 0.7422], ["O", "4c", 0.4174, 0.25, 0.2523], ["O", "8d", 0.15, 0.5398, 0.2777]], "relaxed_in": "r²SCAN+U (U = 2.3 eV on Co)", "before_relaxation": {"source": "a guess, made by putting other elements into another crystal's structure, and relaxing or resizing it with learned potentials", "space_group": "Pnma", "cell": {"a": 9.854, "b": 5.684, "c": 4.323}, "sites": [["Mg", "4c", 0.2267, 0.25, 0.4901], ["Co", "4a", 0, 0, 0], ["B", "4c", 0.414, 0.25, 0.9161], ["O", "4c", 0.0533, 0.25, 0.7412], ["O", "4c", 0.4172, 0.25, 0.2525], ["O", "8d", 0.15, 0.5396, 0.2782]]}}, "notes_on_the_results": {"notes": ["Through its 6 O, Mg shares edges with 2 Co and 1 B, and corners with 4 Mg (Mg–O–Mg 121°), 4 Co and 4 B. Through its 6 O, Co shares edges with 2 Mg, 2 Co and 2 B, and corners with 4 Mg and 2 B. Through its 4 O, B shares edges with 1 Mg and 2 Co, and corners with 4 Mg and 2 Co.", "The relaxed crystal is itself among the listed phases, one built by analogy with a form of MgAlBO₄.", "This is the lowest state found from six collinear starts. With the two compared states relaxed and with the full k-points, this state lies 659 meV per Co below parallel spins.", "Occupations of the d shells' natural orbitals, out of 1 for each spin, with U = 2.3 eV on Co: Co, 1.00 × 2, 0.99, 0.35, 0.30 in both spins.", "A run that starts from free atoms' orbitals, with high parallel spins, ends instead in another insulating state with moments of 3.0 μB. That lies 161 meV per atom above the lowest state that a search of the orbitals finds, with both on a starting guess that a learned potential had relaxed and DFT hadn't.", "The band gap is indirect, from a point near k = (0, 0, 0.19) to the zone-boundary point k = (0.5, 0, 0.5). The least direct gap lies at a point near k = (0, 0, 0.45). Here k is in the reciprocal axes of the conventional cell."]}, "run_times": {"relaxation_and_ground_state": ["The learned potential PET-OMat, first guess at the structure, which DFT may not use (28 atoms): 13 s on 4 vCPUs (Intel Xeon).", "r²SCAN+U single point, 4 runs (28 atoms): from 6 s (24 k-points, light settings) to 51 s (36 k-points, spin-polarised) on 4 vCPUs (AMD EPYC), summing to 2.0 min.", "r²SCAN+U single point, 9 runs: from 10 s (28 atoms, 168 k-points) to 28 s (28 atoms, 150 k-points, spin-polarised) on 16 vCPUs, summing to 2.8 min.", "r²SCAN+U search for the lowest filling of the orbitals, 2 runs (28 atoms, 18 k-points, spin-polarised, light settings): 6.3 to 14 min each on 4 vCPUs (AMD EPYC).", "r²SCAN+U relaxation, 4 runs (28 atoms): from 16 s (36 k-points, spin-polarised, 7 steps) to 29 s (36 k-points, spin-polarised, 8 steps) on 16 vCPUs (AMD EPYC), summing to 83 s.", "r²SCAN+U single point with band energies, 3 runs (28 atoms, 168 k-points): from 8 s (bands at 7 k-points) to 18 s (bands at 80 k-points) on 16 vCPUs (AMD EPYC), summing to 38 s.", "Together these used 2.8 vCPU-hours."]}}